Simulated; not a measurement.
{"series": "Core levels after a step on hydroxylated hexagonal La₂O₃(0001), with 10.0 OH per nm²: Hf(NEtMe)₄ loses one NEtMe after another, the first as it arrives from the gas", "what_changes": "the number of ligands already lost", "about": "These values are gathered from the members' own records, and the series may have further members that aren't given here. A pair of members is compared in the methods that have both. The methods disagree on it if two put it in opposite orders, each by more than any stated margin, and it's otherwise too close to tell if one is within that margin. Signs are counted likewise. A percentage is null where the mean size is within the margin. Agreement between methods doesn't show that they're right.", "quantities": [{"quantity": "Hf 4f7/2 binding energy from the clean face's vacuum level, in eV", "methods_and_checks": ["Plane-wave PAW DFT in VASP 6.6.1, as the difference of total energies with and without a core hole, corrected on a surface for the hole's periodic images. Each functional takes the same structure, which r²SCAN+rVV10 in our DFT code relaxed, mostly from a learned potential's proposal. Each element's binding energies are tied to one measured line, so the functionals' agreement on their size shows little, and it's their changes between members that test them. The runs have a frozen core, and on our test molecules r²SCAN's 2p shifts of Al, Si, P and S were on average 6 to 7% larger than all-electron PySCF's, by up to 0.6 eV, and some metals' were off by as large a share or more. A small shift whose initial- and final-state parts nearly cancel can be off by a larger one. A member with unlike atoms of an element gives the sort that its note names. Unless the quantity names an element, that atom can be of another element from one member to the next, as the one that binds comes first. Outside metals each face has its own zero, its vacuum level, so a change of binding energy between faces includes that of their potentials, and spectra wouldn't show it as it stands. Members can differ in their site and coverage, and their own records have the known errors."], "members": [{"member": "0", "note": "4f7/2 of Hf in C9H24HfN3, bonded to 3 N, and to 2 O of the surface; its own record has a doubt; its sort is unchecked against measurements. Its energy was slow to settle, as La₂O₃'s is without a hole too.", "r²SCAN": 18.8, "HSE06": 18.8, "PBEsol": 18.51}, {"member": "1", "note": "4f7/2 of Hf in C6H16HfN2, bonded to 2 N, and to 3 O of the surface; its own record has a doubt; its sort is unchecked against measurements. Its energy was slow to settle, as La₂O₃'s is without a hole too.", "r²SCAN": 18.49, "HSE06": 18.45, "PBEsol": 18.2}], "agreement": {"margin": 0.1, "all methods": {"on_each_member's_sign": {"agree": 2, "disagree": 0}, "on_each_pair's_order": {"agree": 1, "disagree": 0}}, "HSE06 against r²SCAN": {"on_each_member's_sign": {"agree": 2, "disagree": 0}, "on_each_pair's_order": {"agree": 1, "disagree": 0}, "mean_difference": -0.02, "mean_absolute_difference_as_percent_of_the_mean_size": 0.1, "mean_absolute_difference_in_changes_between_members_as_percent_of_their_mean_size": 12.9}, "PBEsol against r²SCAN": {"on_each_member's_sign": {"agree": 2, "disagree": 0}, "on_each_pair's_order": {"agree": 1, "disagree": 0}, "mean_difference": -0.29, "mean_absolute_difference_as_percent_of_the_mean_size": 1.6, "mean_absolute_difference_in_changes_between_members_as_percent_of_their_mean_size": 0.0}}}, {"quantity": "N 1s binding energy from the clean face's vacuum level, in eV", "methods_and_checks": ["Plane-wave PAW DFT in VASP 6.6.1, as the difference of total energies with and without a core hole, corrected on a surface for the hole's periodic images. Each functional takes the same structure, which r²SCAN+rVV10 in our DFT code relaxed, mostly from a learned potential's proposal. Each element's binding energies are tied to one measured line, so the functionals' agreement on their size shows little, and it's their changes between members that test them. The runs have a frozen core, and on our test molecules r²SCAN's 2p shifts of Al, Si, P and S were on average 6 to 7% larger than all-electron PySCF's, by up to 0.6 eV, and some metals' were off by as large a share or more. A small shift whose initial- and final-state parts nearly cancel can be off by a larger one. A member with unlike atoms of an element gives the sort that its note names. Unless the quantity names an element, that atom can be of another element from one member to the next, as the one that binds comes first. Outside metals each face has its own zero, its vacuum level, so a change of binding energy between faces includes that of their potentials, and spectra wouldn't show it as it stands. Members can differ in their site and coverage, and their own records have the known errors."], "members": [{"member": "0", "note": "1s of N in C9H24HfN3, bonded to 2 C and Hf; its own record has a doubt; its sort is unchecked against measurements. Its energy was slow to settle, as La₂O₃'s is without a hole too.", "r²SCAN": 401.24, "HSE06": 401.29, "PBEsol": 401.37}, {"member": "1", "note": "1s of N in C6H16HfN2, bonded to 2 C and Hf; its own record has a doubt; its sort is unchecked against measurements. Its energy was slow to settle, as La₂O₃'s is without a hole too.", "r²SCAN": 400.97, "HSE06": 401.02, "PBEsol": 401.09}], "agreement": {"margin": 0.1, "all methods": {"on_each_member's_sign": {"agree": 2, "disagree": 0}, "on_each_pair's_order": {"agree": 1, "disagree": 0}}, "HSE06 against r²SCAN": {"on_each_member's_sign": {"agree": 2, "disagree": 0}, "on_each_pair's_order": {"agree": 1, "disagree": 0}, "mean_difference": 0.05, "mean_absolute_difference_as_percent_of_the_mean_size": 0.0, "mean_absolute_difference_in_changes_between_members_as_percent_of_their_mean_size": 0.0}, "PBEsol against r²SCAN": {"on_each_member's_sign": {"agree": 2, "disagree": 0}, "on_each_pair's_order": {"agree": 1, "disagree": 0}, "mean_difference": 0.125, "mean_absolute_difference_as_percent_of_the_mean_size": 0.0, "mean_absolute_difference_in_changes_between_members_as_percent_of_their_mean_size": 3.7}}}, {"quantity": "C 1s binding energy from the clean face's vacuum level, in eV", "methods_and_checks": ["Plane-wave PAW DFT in VASP 6.6.1, as the difference of total energies with and without a core hole, corrected on a surface for the hole's periodic images. Each functional takes the same structure, which r²SCAN+rVV10 in our DFT code relaxed, mostly from a learned potential's proposal. Each element's binding energies are tied to one measured line, so the functionals' agreement on their size shows little, and it's their changes between members that test them. The runs have a frozen core, and on our test molecules r²SCAN's 2p shifts of Al, Si, P and S were on average 6 to 7% larger than all-electron PySCF's, by up to 0.6 eV, and some metals' were off by as large a share or more. A small shift whose initial- and final-state parts nearly cancel can be off by a larger one. A member with unlike atoms of an element gives the sort that its note names. Unless the quantity names an element, that atom can be of another element from one member to the next, as the one that binds comes first. Outside metals each face has its own zero, its vacuum level, so a change of binding energy between faces includes that of their potentials, and spectra wouldn't show it as it stands. Members can differ in their site and coverage, and their own records have the known errors."], "members": [{"member": "0", "note": "1s of C in C9H24HfN3, bonded to 2 H, N and C; its own record has a doubt; its sort is unchecked against measurements. Its energy was slow to settle, as La₂O₃'s is without a hole too.", "r²SCAN": 289.41, "HSE06": 289.45, "PBEsol": 289.36}, {"member": "1", "note": "1s of C in C6H16HfN2, bonded to 3 H and N; its own record has a doubt; its sort is unchecked against measurements. Its energy was slow to settle, as La₂O₃'s is without a hole too.", "r²SCAN": 289.05, "HSE06": 289.09, "PBEsol": 288.97}], "agreement": {"margin": 0.1, "all methods": {"on_each_member's_sign": {"agree": 2, "disagree": 0}, "on_each_pair's_order": {"agree": 1, "disagree": 0}}, "HSE06 against r²SCAN": {"on_each_member's_sign": {"agree": 2, "disagree": 0}, "on_each_pair's_order": {"agree": 1, "disagree": 0}, "mean_difference": 0.04, "mean_absolute_difference_as_percent_of_the_mean_size": 0.0, "mean_absolute_difference_in_changes_between_members_as_percent_of_their_mean_size": 0.0}, "PBEsol against r²SCAN": {"on_each_member's_sign": {"agree": 2, "disagree": 0}, "on_each_pair's_order": {"agree": 1, "disagree": 0}, "mean_difference": -0.065, "mean_absolute_difference_as_percent_of_the_mean_size": 0.0, "mean_absolute_difference_in_changes_between_members_as_percent_of_their_mean_size": 8.3}}}, {"quantity": "shift from the substrate's own line, of a surface atom that the species has changed, in eV", "methods_and_checks": ["Plane-wave PAW DFT in VASP 6.6.1, as the difference of total energies with and without a core hole, corrected on a surface for the hole's periodic images. Each functional takes the same structure, which r²SCAN+rVV10 in our DFT code relaxed, mostly from a learned potential's proposal. Each element's binding energies are tied to one measured line, so the functionals' agreement on their size shows little, and it's their changes between members that test them. The runs have a frozen core, and on our test molecules r²SCAN's 2p shifts of Al, Si, P and S were on average 6 to 7% larger than all-electron PySCF's, by up to 0.6 eV, and some metals' were off by as large a share or more. A small shift whose initial- and final-state parts nearly cancel can be off by a larger one. A member with unlike atoms of an element gives the sort that its note names. Unless the quantity names an element, that atom can be of another element from one member to the next, as the one that binds comes first. Outside metals each face has its own zero, its vacuum level, so a change of binding energy between faces includes that of their potentials, and spectra wouldn't show it as it stands. Members can differ in their site and coverage, and their own records have the known errors."], "members": [{"member": "0", "note": "1s of surface O bonded to 2 La, and to Hf of the species; its own record has a doubt; its sort is unchecked against measurements. Its energy was slow to settle, as La₂O₃'s is without a hole too.", "r²SCAN": 0.64, "HSE06": 0.66, "PBEsol": 0.53}, {"member": "1", "note": "1s of surface O bonded to 2 La, and to Hf of the species; its own record has a doubt; its sort is unchecked against measurements. Its energy was slow to settle, as La₂O₃'s is without a hole too.", "r²SCAN": 0.44, "HSE06": 0.47, "PBEsol": 0.35}], "agreement": {"margin": 0.1, "all methods": {"on_each_member's_sign": {"agree": 2, "disagree": 0}, "on_each_pair's_order": {"agree": 1, "disagree": 0}}, "HSE06 against r²SCAN": {"on_each_member's_sign": {"agree": 2, "disagree": 0}, "on_each_pair's_order": {"agree": 1, "disagree": 0}, "mean_difference": 0.025, "mean_absolute_difference_as_percent_of_the_mean_size": 4.6, "mean_absolute_difference_in_changes_between_members_as_percent_of_their_mean_size": 5.0}, "PBEsol against r²SCAN": {"on_each_member's_sign": {"agree": 2, "disagree": 0}, "on_each_pair's_order": {"agree": 1, "disagree": 0}, "mean_difference": -0.1, "mean_absolute_difference_as_percent_of_the_mean_size": 18.5, "mean_absolute_difference_in_changes_between_members_as_percent_of_their_mean_size": 10.0}}}]}